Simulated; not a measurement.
{"material": "amorphous SiO₂/largely crystalline HfO₂ with an oxide layer of 75% Ca and 25% Li", "family": "dipole layers between amorphous silica and largely crystalline hafnia", "design": {"dopant": "Ca", "codopant": "Li", "share": 25}, "added_cations_1e14_per_cm2": {"Ca": 5.44, "Li": 1.81}, "method": "Learned potentials made this structure. NEP89 quenched the two films, and PET-MAD relaxed them, and then, with every mass set to 25 u, melted the middle of the stack at 5000 K, held it at 3200 K for 4.5 ps, cooled it to 1400 K in 9 ps and then to 100 K, and relaxed it. r²SCAN at 500 eV (PAW, Γ point, dipole correction) then relaxed it for up to 12 steps, towards 0.12 eV/Å. Atoms tagged 0 stayed where the potentials put them, and those tagged 2 moved as one body. The undoped stacks' and crystalline oxides' values were calculated beforehand in the DFT code, with the same PAW files. A threshold shift is the vacuum step of a blank, which is the same stack with a layer of HfO₂, less this stack's.", "check_against_measurements": "This method missed its check: for six elements, differences between mean shifts were 0.32 V off, where 0.25 was allowed and predicting no change gives 0.44. That supports a large change's direction, and not its size. The other quantities are unchecked. No measured shift was compared for Ca. No measured shift was compared for Li.", "limits": "There is no silicon channel, gate metal or fixed charge, and the layer was put at the interface by hand. The potentials have no explicit long-range electrostatics. PET-MAD's energies favour large dipoles more than r²SCAN's do, so it probably exaggerates differences between layers. The slab's free faces can set its gap. The melt's height is fixed by an assumed volume for each oxide, which the added thickness mostly repeats.", "note": "This is one small glass. Its step scatters from glass to glass by 0.6 to 1.2 V, depending on the layer, so only the mean of many is a prediction. A state's shares are as the DFT code divides it among the atoms, and another division would give other shares.", "zero_of_the_shifts": "The blank only adds HfO₂ to HfO₂, which should shift nothing, yet its vacuum step lies 0.26 ± 0.05 V from that of the stack with no layer, for an unknown cause. So the zero of these shifts is unsure by about that much, and those from the blank were mostly more negative than the measured ones.", "threshold_shift_of_all_cells_V": {"mean": -0.834, "standard_error": 0.082, "cells": 124, "mean_from_the_stack_with_no_layer": -0.563}, "r2SCAN": {"vacuum_step_hafnia_less_silica_eV": -1.023, "slab_gap_eV": 3.939, "highest_filled_state_shares": {"Si": 0.0, "O": 0.94, "Hf": 0.03, "Ca": 0.03, "Li": 0.01}, "lowest_empty_state_shares": {"Si": 0.0, "O": 0.4, "Hf": 0.6, "Ca": 0.0, "Li": 0.0}, "threshold_shift_V": -0.755, "largest_force_left_eV_per_angstrom": 1.19, "dopants": {"Ca": {"effective_coordination_number": 4.17, "oxygen_bond_angstrom": 2.283, "share_of_its_oxygens_on_Si": 0.48, "share_of_its_oxygens_on_Hf": 0.61}, "Li": {"effective_coordination_number": 3.51, "oxygen_bond_angstrom": 2.039, "share_of_its_oxygens_on_Si": 0.4, "share_of_its_oxygens_on_Hf": 0.6}}, "Si_O_Si_bridges": 44, "oxygens_on_one_Si": 8, "O_O_bonds": 0}, "structure_from_the_learned_potentials": {"cell_angstrom": [10.5, 10.5, 28.0], "elements": "Si O O Si O O O O O O O O O O Si O O O O Si O Si O Si O O O Si O O Si O Si Si O O O O O Si O O Si Si Si Si Si O O O O O O Si Si O O O Si Si Si Si O O O O O O Si Si O O O O O Hf O O Hf Hf O O O Hf Hf O Hf O Hf O O Hf O O O O O O O O O O Hf Hf O Hf O Hf Hf Hf O O Hf O O O O O O O O Hf O O O O O O Hf O O Hf O Hf Hf O Hf O Hf Hf Hf O O O Ca O O Ca Li O Ca Li Ca O Ca O O O Ca", "tags": "011000001100101101111111010100100110011011101011111001101100001100000110122221121212221222111222221221211121111121112211121121211222111122212122111111111111111", "positions_angstrom": [[5.218, 5.362, 7.78], [0.86, 6.138, 11.122], [7.98, 3.72, 9.136], [4.324, 3.213, 5.891], [1.137, 1.319, 5.707], [6.629, 0.207, 5.909], [0.399, 10.289, 7.861], [4.559, 6.758, 7.221], [1.805, 5.605, 8.671], [1.073, 7.691, 16.033], [2.836, 3.386, 5.249], [2.194, 7.564, 6.437], [1.036, 8.162, 9.549], [7.838, 1.337, 8.026], [1.594, 3.96, 8.824], [9.021, 5.913, 9.971], [4.456, 1.588, 6.02], [9.115, 9.21, 9.619], [5.569, 6.395, 11.595], [10.128, 1.444, 11.619], [5.308, 5.431, 9.359], [4.758, 9.461, 9.15], [4.829, 9.917, 10.724], [5.564, 2.116, 11.606], [0.028, 6.51, 5.288], [9.867, 10.313, 11.962], [10.154, 7.907, 7.442], [9.74, 6.217, 11.441], [5.563, 3.87, 5.015], [4.366, 4.037, 7.313], [2.514, 2.58, 11.339], [4.326, 9.26, 6.068], [7.028, 4.199, 5.717], [9.249, 4.719, 8.868], [9.478, 7.804, 11.858], [3.38, 8.829, 8.433], [7.637, 2.713, 5.925], [5.375, 8.838, 13.241], [5.933, 0.825, 12.624], [1.472, 2.885, 5.985], [3.289, 6.925, 10.394], [7.347, 9.391, 11.525], [5.855, 9.774, 12.02], [0.607, 7.782, 6.118], [1.754, 6.729, 9.886], [0.201, 0.11, 6.24], [8.922, 9.213, 11.239], [3.996, 1.891, 11.291], [2.443, 3.539, 12.597], [5.912, 3.54, 12.266], [4.204, 7.729, 15.354], [1.792, 2.91, 7.577], [9.182, 0.542, 5.928], [4.928, 6.804, 10.234], [7.89, 2.099, 9.451], [9.522, 5.233, 7.338], [6.495, 1.914, 10.267], [1.232, 1.561, 11.206], [10.381, 8.952, 8.674], [7.81, 1.194, 6.425], [5.103, 0.162, 6.461], [3.623, 8.076, 7.007], [0.039, 3.837, 9.275], [9.16, 1.575, 10.274], [5.194, 0.178, 8.069], [0.514, 9.245, 5.404], [6.644, 5.122, 7.012], [0.252, 3.848, 5.512], [9.777, 5.136, 5.751], [5.649, 7.73, 14.505], [2.576, 3.488, 9.976], [8.309, 4.967, 5.029], [5.17, 2.44, 17.862], [5.456, 8.524, 21.16], [5.457, 5.805, 20.976], [1.959, 7.06, 22.558], [1.958, 5.806, 20.976], [7.503, 1.929, 18.586], [9.115, 5.704, 18.756], [5.454, 1.804, 22.549], [7.23, 9.898, 19.286], [3.704, 0.511, 22.914], [3.754, 10.319, 19.211], [7.205, 9.642, 21.446], [0.206, 4.397, 21.464], [1.953, 3.279, 21.167], [2.683, 6.339, 15.61], [7.202, 2.951, 22.984], [8.953, 1.804, 22.552], [8.956, 3.282, 21.171], [0.727, 2.567, 15.452], [3.746, 3.468, 16.723], [5.913, 7.675, 18.205], [7.205, 8.206, 22.98], [1.949, 0.556, 20.963], [8.96, 5.81, 20.982], [8.952, 0.557, 20.963], [1.958, 8.526, 21.16], [3.383, 6.904, 18.202], [0.204, 2.951, 22.985], [5.454, 0.553, 20.962], [6.916, 2.937, 15.53], [3.706, 4.394, 21.456], [1.787, 0.783, 18.844], [0.205, 4.552, 19.361], [5.214, 5.946, 18.823], [3.707, 8.208, 22.979], [1.94, 5.624, 18.853], [7.028, 3.535, 17.382], [1.909, 1.076, 15.587], [0.196, 9.784, 19.326], [5.74, 10.292, 17.097], [5.457, 7.058, 22.559], [1.972, 6.324, 13.843], [3.678, 4.583, 19.371], [1.675, 10.101, 17.19], [7.202, 0.509, 22.919], [3.709, 5.763, 22.931], [5.424, 4.84, 17.209], [1.672, 10.289, 14.208], [2.47, 2.17, 17.68], [3.707, 9.642, 21.442], [7.169, 4.946, 19.253], [3.752, 4.699, 15.136], [7.207, 5.763, 22.936], [9.042, 9.96, 17.2], [8.957, 8.529, 21.168], [0.052, 1.827, 18.627], [9.025, 0.658, 18.861], [5.456, 3.278, 21.165], [0.214, 5.763, 22.939], [1.952, 1.804, 22.551], [8.752, 7.408, 17.639], [5.616, 0.784, 18.823], [7.254, 8.788, 17.303], [8.869, 4.418, 17.282], [0.208, 9.644, 21.444], [0.201, 0.509, 22.92], [8.959, 7.061, 22.564], [0.106, 8.545, 17.53], [7.206, 4.396, 21.461], [2.025, 4.83, 17.014], [3.704, 2.952, 22.98], [0.211, 8.207, 22.978], [5.805, 1.035, 15.072], [5.582, 8.041, 9.357], [9.287, 5.318, 12.664], [0.56, 3.97, 13.673], [6.488, 4.806, 10.811], [9.704, 2.459, 12.734], [3.883, 8.886, 17.358], [0.29, 3.269, 17.226], [0.906, 8.378, 13.664], [6.787, 8.508, 15.395], [7.404, 4.463, 13.818], [3.769, 1.87, 15.419], [6.058, 6.241, 14.151], [0.447, 7.017, 18.768], [4.099, 5.128, 12.95]]}, "structure_after_r2SCAN": {"cell_angstrom": [10.5, 10.5, 28.0], "elements": "Si O O Si O O O O O O O O O O Si O O O O Si O Si O Si O O O Si O O Si O Si Si O O O O O Si O O Si Si Si Si Si O O O O O O Si Si O O O Si Si Si Si O O O O O O Si Si O O O O O Hf O O Hf Hf O O O Hf Hf O Hf O Hf O O Hf O O O O O O O O O O Hf Hf O Hf O Hf Hf Hf O O Hf O O O O O O O O Hf O O O O O O Hf O O Hf O Hf Hf O Hf O Hf Hf Hf O O O Ca O O Ca Li O Ca Li Ca O Ca O O O Ca", "tags": "011000001100101101111111010100100110011011101011111001101100001100000110122221121212221222111222221221211121111121112211121121211222111122212122111111111111111", "positions_angstrom": [[5.218, 5.362, 7.78], [0.823, 6.175, 11.119], [7.944, 3.771, 9.117], [4.324, 3.213, 5.891], [1.137, 1.319, 5.707], [6.629, 0.207, 5.909], [0.399, 10.289, 7.861], [4.559, 6.758, 7.221], [1.752, 5.631, 8.655], [1.618, 8.691, 15.776], [2.836, 3.386, 5.249], [2.194, 7.564, 6.437], [1.048, 8.191, 9.551], [7.838, 1.337, 8.026], [1.561, 3.977, 8.818], [9.045, 5.99, 9.858], [4.456, 1.588, 6.02], [9.094, 9.259, 9.542], [5.577, 6.414, 11.654], [10.033, 1.472, 11.624], [5.33, 5.467, 9.362], [4.74, 9.492, 9.139], [4.772, 10.093, 10.653], [5.475, 2.322, 11.545], [0.028, 6.51, 5.288], [9.921, 10.312, 11.856], [10.154, 7.907, 7.442], [9.68, 6.298, 11.357], [5.563, 3.87, 5.015], [4.366, 4.037, 7.313], [2.378, 2.716, 11.433], [4.326, 9.26, 6.068], [7.028, 4.199, 5.717], [9.238, 4.732, 8.85], [9.318, 7.847, 11.737], [3.38, 8.829, 8.433], [7.637, 2.713, 5.925], [5.463, 9.023, 13.011], [5.948, 1.06, 12.514], [1.472, 2.885, 5.985], [3.288, 6.87, 10.4], [7.355, 9.681, 11.332], [5.878, 10.042, 11.877], [0.607, 7.782, 6.118], [1.733, 6.743, 9.879], [0.201, 0.11, 6.24], [8.884, 9.278, 11.151], [3.882, 2.084, 11.415], [2.138, 3.718, 12.646], [5.902, 3.712, 12.181], [4.752, 8.507, 15.383], [1.792, 2.91, 7.577], [9.182, 0.542, 5.928], [4.95, 6.818, 10.28], [7.796, 2.151, 9.427], [9.522, 5.233, 7.338], [6.345, 2.063, 10.154], [1.119, 1.688, 11.223], [10.381, 8.952, 8.674], [7.81, 1.194, 6.425], [5.103, 0.162, 6.461], [3.623, 8.076, 7.007], [0.007, 3.82, 9.253], [9.034, 1.661, 10.324], [5.194, 0.178, 8.069], [0.514, 9.245, 5.404], [6.644, 5.122, 7.012], [0.252, 3.848, 5.512], [9.777, 5.136, 5.751], [6.159, 8.568, 14.488], [2.499, 3.592, 10.038], [8.309, 4.967, 5.029], [5.7, 3.554, 17.626], [5.997, 9.652, 20.878], [5.998, 6.933, 20.693], [2.5, 8.187, 22.275], [2.499, 6.934, 20.693], [8.052, 3.022, 18.269], [9.641, 6.802, 18.447], [5.995, 2.932, 22.267], [7.778, 10.984, 18.982], [4.245, 1.639, 22.631], [4.294, 11.43, 18.954], [7.746, 10.77, 21.164], [0.747, 5.525, 21.181], [2.494, 4.407, 20.885], [3.142, 7.282, 15.264], [7.743, 4.079, 22.701], [9.494, 2.932, 22.269], [9.496, 4.41, 20.888], [1.005, 3.303, 15.43], [4.284, 4.46, 16.434], [6.474, 8.729, 17.857], [7.746, 9.334, 22.697], [2.49, 1.684, 20.68], [9.5, 6.938, 20.7], [9.493, 1.685, 20.68], [2.498, 9.654, 20.877], [3.937, 8.047, 18.164], [0.744, 4.079, 22.702], [5.995, 1.681, 20.679], [7.404, 3.913, 15.267], [4.246, 5.522, 21.174], [2.338, 1.838, 18.568], [0.742, 5.661, 19.069], [5.75, 7.018, 18.54], [4.248, 9.336, 22.696], [2.49, 6.723, 18.596], [7.56, 4.634, 17.076], [2.412, 2.019, 15.29], [0.741, 10.853, 19.022], [6.235, 11.413, 16.869], [5.997, 8.186, 22.276], [2.358, 7.282, 13.508], [4.214, 5.661, 19.098], [2.252, 11.129, 16.91], [7.743, 1.637, 22.636], [4.25, 6.89, 22.648], [5.916, 5.909, 16.904], [2.05, 11.21, 13.961], [2.988, 3.236, 17.386], [4.247, 10.77, 21.16], [7.7, 6.035, 18.962], [4.217, 5.612, 14.732], [7.748, 6.891, 22.654], [9.573, 11.062, 16.9], [9.498, 9.657, 20.886], [0.62, 2.907, 18.495], [9.572, 1.757, 18.57], [5.997, 4.406, 20.882], [0.755, 6.891, 22.657], [2.493, 2.932, 22.268], [9.271, 8.524, 17.339], [6.169, 1.907, 18.565], [7.763, 9.917, 17.001], [9.386, 5.524, 16.983], [0.748, 10.772, 21.162], [0.742, 1.637, 22.637], [9.5, 8.189, 22.282], [0.62, 9.614, 17.242], [7.746, 5.524, 21.179], [2.618, 5.904, 16.736], [4.244, 4.08, 22.697], [0.751, 9.335, 22.696], [6.382, 1.944, 14.754], [5.557, 8.084, 9.434], [9.135, 5.353, 12.494], [0.059, 3.979, 13.716], [6.563, 4.739, 10.686], [9.541, 2.246, 12.875], [4.42, 9.927, 17.161], [0.917, 4.26, 17.1], [1.248, 9.301, 13.478], [7.099, 9.86, 15.056], [6.976, 5.385, 13.576], [4.295, 2.835, 15.148], [6.991, 7.252, 14.411], [0.971, 8.1, 18.466], [3.574, 5.498, 12.693]]}, "run_times": ["melt and quench of 2 cells with the learned potential PET-MAD, 64 runs (159 atoms): 1,928 to 5,851 s each on 4 vCPUs (AMD EPYC, Intel Xeon).", "r²SCAN relaxation, 124 runs (159 atoms): 124 to 1,254 s each on 16 vCPUs (AMD EPYC, Intel Xeon).", "HSE06 single point, 4 runs (159 atoms): 362 to 1,818 s each on 16 vCPUs (AMD EPYC, Intel Xeon)."]}